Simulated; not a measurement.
{"formula": "HfZrBi", "space_group": "Pnma", "property": "plasma frequency and Fermi velocity", "method": {"name": "r²SCAN", "program": "The DFT code and BoltzTraP2 26.3.1", "known_error": "In our tests on 28 metals, its plasma frequencies missed the measured ones by 13% in the median and were mostly too high, most of all in the magnets Fe and FeSn, at 1.7 and 2.6 times the measured."}, "notes": ["BoltzTraP2 interpolated the bands from 340 irreducible k-points. The sums over the Fermi surface are at 300 K, without spin–orbit coupling. The plasma frequency is Drude's, unscreened. All electrons are taken to have one mean free path λ, which isn't calculated. Correlations that make electrons heavier are left out."], "structure": {"cell": {"a": 7.501, "b": 3.961, "c": 9.494}, "sites": [["Hf", "4c", 0.122, 0.25, 0.0744], ["Zr", "4c", 0.0814, 0.25, 0.7032], ["Bi", "4c", 0.2088, 0.25, 0.3857]], "relaxed_in": "r²SCAN", "starting_structure": "a calculated one from the Alexandria database"}, "values": {"plasma_frequency_eV": 2.77, "rms_fermi_velocity_1e5_m_per_s": 3.51, "resistivity_times_mean_free_path_1e-16_ohm_m2": 23.7, "lowest_plasma_frequency_eV": 2.34, "highest_plasma_frequency_eV": 3.22, "resistivity_times_mean_free_path_along_best_axis_1e-16_ohm_m2": 17.9, "resistivity_times_mean_free_path_along_worst_axis_1e-16_ohm_m2": 32.2}, "ground_state": {"method": "r²SCAN", "program": "dft", "energy_above_hull_meV_per_atom": 30, "magnetic_order": "none"}, "notes_on_the_results": {"notes": ["The plasma frequency is 3.22 eV along b, 2.69 along a and 2.34 along c, with a root mean square of 2.77. On their own k-mesh, these sums have 0.56 states per eV and atom at the Fermi level.", "The resistivity times λ is 17.9 × 10⁻¹⁶ Ω m² along b, 25.3 along a and 32.2 along c, with a harmonic mean of 23.7."]}, "run_times": {"this_property": ["r²SCAN single point with band energies, 5 runs (12 atoms, 168 k-points): from 20 s (bands at 320 k-points) to 45 s (bands at 340 k-points) on 16 vCPUs, summing to 2.4 min.", "BoltzTraP2, band interpolation and Boltzmann transport, 3 runs (12 atoms, 8 bands): from 2 s (60 irreducible k-points) to 3 s (340 irreducible k-points) on 4 vCPUs (AMD EPYC), summing to 8 s.", "Together these used 39 vCPU-minutes."]}}